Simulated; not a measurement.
{"formula": "WMo3Se8", "space_group": "P-6m2", "property": "refractive index and optical absorption", "method": {"name": "r²SCAN with spin–orbit coupling, by independent particles, with the shift that would give HSE06's gap without the coupling, and without excitons, local fields or phonons", "program": "dft", "known_error": "In our tests it missed 15 measured gaps of compounds of Tl, Pb or Bi by 0.4 eV on average, mostly too low, and eight refractive indices were 4% too high."}, "notes": ["Each transition is smeared by 0.1 eV, which limits how well an onset is placed.", "Local fields would lower the index and the absorption most for light polarised perpendicular to its layers. In our tests on four layered semiconductors, that index less the one within the layers was 0.2 to 0.6 too high, so a large birefringence may be half the real one, and a small one many times too small or of the wrong sign.", "The onsets share the error of HSE06's gap. In our tests on 150 semiconductors to which it gave 1 to 4 eV, HSE06 missed the measured gap by 0.3 eV on average, and was up to about 1 eV too narrow in ionic ones."], "caution": "Some of these results are doubtful; see the notes after them.", "structure": {"cell": {"a": 3.304, "c": 26.212}, "sites": [["W", "1a", 0, 0, 0], ["Mo", "1b", 0, 0, 0.5], ["Mo", "2h", "1/3", "2/3", 0.2502], ["Se", "2g", 0, 0, 0.187], ["Se", "2g", 0, 0, 0.3135], ["Se", "2h", "1/3", "2/3", 0.0635], ["Se", "2h", "1/3", "2/3", 0.4368]], "relaxed_in": "r²SCAN+rVV10", "starting_structure": "a calculated one from the Alexandria database"}, "values": {"refractive_index_at_long_wavelengths": 3.57, "electronic_permittivity": 12.7, "refractive_index_at_589_nm": 4.35, "refractive_index_at_589_nm_by_polarisation": {"across c": 4.77, "along c": 3.38}, "birefringence_at_long_wavelengths": 0.744, "birefringence_at_589_nm": 1.389, "abbe_number": null, "onset_of_direct_absorption_at_1_per_μm_eV": 1.7, "onset_above_band_gap_eV": 0.36, "onset_of_direct_absorption_at_10_per_μm_eV": 2.04, "direct_absorption_at_589_nm_per_μm": 12, "efficiency_of_an_ideal_solar_cell_0.5_μm_thick_by_direct_absorption_percent": 22.1}, "ground_state": {"method": "r²SCAN+rVV10", "program": "dft", "energy_above_hull_meV_per_atom": 0, "magnetic_order": "none"}, "notes_on_the_results": {"notes": ["Every transition is moved up by 0.32 eV, which without the coupling would make the least direct gap 1.69 eV, as in HSE06. The coupling narrows r²SCAN's least direct gap by 0.25 eV, to 1.12 eV, which the shift makes 1.44 eV. It narrows r²SCAN's band gap by 0.04 eV, and the same change turns the 1.38 eV in HSE06 into 1.33 eV.", "Some polarisation reaches 1 per μm at 1.68 eV, and at 2.41 eV all of them do, a spread of 0.73 eV. By axis, it is first reached at 1.68 eV across c and 2.41 eV along c.", "Up to 8 eV, the mean ε₂, smoothed, has peaks of 18 at 3.3 eV and 15 at 5.1 eV.", "Light of 589 nm lies above the direct gap, so the index there is the real part of a complex one, which we haven't tested and which can change fast with the wavelength. The mean index rises by 0.4127 from 656 to 486 nm, for an Abbe number of 8.1, which doesn't count, since the crystal absorbs at or near those wavelengths.", "Sunlight (AM1.5G) offers 35.2 mA/cm² above the band gap of 1.33 eV, of which a film 500 nm thick on a mirror, with no reflection at its front, absorbs 23.3 by direct transitions. With only the radiative loss of a perfect absorber with that gap, a film's efficiency would be 22.1%.", "Without the coupling, by the same functional and shift, absorption would reach 1 per μm at 1.78 eV, which is 0.40 eV above its band gap of 1.38 eV; the spread between polarisations would be 0.75 eV; at 589 nm the absorption would be 13 per μm and the index 4.34; a film's efficiency would be 20.4%.", "The remaining notes are on the crystal's structure and ground state.", "The crystal's relaxation began in space group P3m1 with 12 atoms in the primitive cell, and ended within 0.03 Å of the higher symmetry of space group P-6m2.", "At its size, the gap in r²SCAN+rVV10 is typically 20 to 40% too narrow, by our tests, and can be under half the real one."]}, "run_times": {"this_property": ["r²SCAN single point, 2 runs (12 atoms): 11 s (49 k-points) and 19 s (242 k-points) on 4 vCPUs (AMD EPYC).", "r²SCAN single point with band energies, 2 runs (12 atoms, 49 k-points): 16 s (bands at 18 k-points) and 25 s (bands at 47 k-points) on 4 vCPUs (AMD EPYC).", "HSE06 single point with band energies (12 atoms, 64 k-points, bands at 4 k-points): 46 s on 16 vCPUs (AMD EPYC).", "HSE06 single point (12 atoms, 64 k-points): 30 s on 16 vCPUs (AMD EPYC).", "r²SCAN+SOC single point with band energies (12 atoms, 49 k-points, with a search for the band edges over many further k-points): 14 s on 16 vCPUs (AMD EPYC).", "r²SCAN+SOC single point with independent-particle optics (12 atoms, 200 k-points, 12,800-point k-mesh for the optics, 136 empty bands): 1.7 h on 32 vCPUs (Intel Xeon).", "r²SCAN single point with independent-particle optics (12 atoms, 200 k-points, 12,800-point k-mesh for the optics, 68 empty bands): 7.8 min on 16 vCPUs (AMD EPYC).", "r²SCAN single point with independent-particle optics (12 atoms, 162 k-points, 68 empty bands): 16 min on 4 vCPUs (AMD EPYC).", "Together these used 57 vCPU-hours."]}}